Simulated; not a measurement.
{"formula": "FeTiO3", "space_group": "R-3", "property": "relaxed structure and ground state", "method": {"name": "vdW-DF-cx", "program": "VASP 6.6.1", "in_general": "The crystal is relaxed with density functional theory in VASP, a plane-wave PAW code, using vdW-DF-cx, a nonlocal van der Waals functional, with spin. DFT starts from a learned potential's guess (PET-MAD or PET-OMat) where that lies near the starting structure, and from the starting structure too where the guess goes far. A few collinear magnetic orders are tried wherever a moment survives, and the relaxation keeps the starting symmetry unless such an order lowers it. All this is at 0 K, for perfectly ordered crystals, without zero-point energy, spin–orbit coupling or a Hubbard U. VASP gives the energies, forces and stresses, and our own optimiser moves the atoms and the cell, with the stress corrected for the finite cutoff.", "caveats": ["This functional's exchange is a GGA's, which makes a magnetic insulator's gap far too narrow, or closes it. In our test rev-vdW-DF2 gave NiCl₂ 1.0 eV, where HSE06 gave 4.2.", "The ground state's runs didn't search the filling of the open d or f shell, so a state of lower energy, perhaps with a gap, may have been missed."]}, "notes": ["This functional's exchange is a GGA's, which makes a magnetic insulator's gap far too narrow, or closes it. In our test rev-vdW-DF2 gave NiCl₂ 1.0 eV, where HSE06 gave 4.2."], "values": {"volume_Å3_per_atom": 10.17, "density_g_per_cm3": 4.95, "formation_energy_eV_per_atom": -2.331, "band_gap_eV": 0.0, "magnetic_order": "ferromagnetic", "net_spin_moment_μB_per_formula_unit": 4.0, "largest_atomic_spin_moment_μB": 3.35}, "structure": {"cell": {"a": 5.037, "c": 13.888}, "sites": [["Fe", "6c", 0, 0, 0.1486], ["Ti", "6c", 0, 0, 0.3517], ["O", "18f", 0.0168, 0.3639, 0.92]], "relaxed_in": "vdW-DF-cx", "starting_structure": "a measured one from the Crystallography Open Database", "before_relaxation": {"space_group": "R-3", "cell": {"a": 5.088, "c": 14.091}, "sites": [["Fe", "6c", 0, 0, 0.1446], ["Ti", "6c", 0, 0, 0.3536], ["O", "18f", 0.0162, 0.373, 0.9217]]}}, "measured": ["Measured at an unlisted temperature: a = 5.088 Å and c = 14.091 Å (Yamanaka et al., Physics and Chemistry of Minerals, 2007; COD 9010912). The relaxed volume is 3.4% smaller. In the measured cell, the relaxed fractional coordinates put every atom within 0.06 Å of its measured place."], "notes_on_the_results": {"notes": ["Relaxed FeTiO₃: space group R-3, 10 atoms in the primitive cell, 10.17 Å³ per atom, 4.95 g/cm³", "Neighbours: Fe has 6 O (3 at 2.03 and 3 at 2.13 Å) [FeO₆ octahedron, angles 79 to 100°]. Ti has 6 O (3 at 1.90 and 3 at 2.07 Å) [TiO₆ octahedron, angles 81 to 101°]. O has 2 Ti at 1.90 and 2.07 Å and 2 Fe at 2.03 and 2.13 Å. The shortest Fe–Ti distance is 2.82 Å, Fe–Fe 2.95 Å and Ti–Ti 2.95 Å.", "Formation energy: −2.331 eV per atom, from ferromagnetic bcc Fe (space group Im-3m), ω-Ti (space group P6/mmm; vdW-DF-cx puts this form 14 meV per atom lower than hcp Ti) and O₂ molecules.", "Magnetism: ferromagnetic, with a net moment of 4.00 μB per formula unit (μ₀M = 0.917 T). The moments within atomic spheres, whose radii are about 0.4 of each atom's shortest bond and so grow with it, are Fe 3.35, O 0.11 μB.", "This is the lowest state found from 14 collinear starts. On the structure relaxed from parallel spins, rougher runs with fewer k-points give the states these energies in meV per Fe, by the share of Fe–Fe pairs that are opposed: parallel, 0; none at 2.95 Å and half at 4.13 Å, +17.6; none at 2.95 Å and all at 4.13 Å, +37; 1/3 at 2.95 Å and all at 4.13 Å, +64; all at 2.95 Å and all at 4.13 Å, +234. With each relaxed and with the full k-points, the best other state of short period (1/3 at 2.95 Å and none at 4.13 Å) lies 34 meV per Fe higher. An order that turns over less often, as with two layers up and two down, or unevenly, as with one spin in four, lies closer to parallel spins, at +15.5 meV per Fe with the full k-points, but isn't counted as the best other state. The list leaves out further states, from +65 up.", "The Fe ions lie on a symmetry axis with their d level partly filled. Uniform strains that split it led to no clearly lower state, but no run started from a Jahn–Teller distortion that alternates from ion to ion. So vdW-DF-cx could have missed a gap that needs such a distortion, or an order of the orbitals or charges.", "Band gap (vdW-DF-cx): none, so it is a metal. The density of states at the Fermi level, averaged over about 0.1 eV, is 0.43 per eV per atom. Its spin polarisation is 100%, in favour of the minority spin. It is a half-metal: the majority spin has a gap of 1.76 eV, with the Fermi level 0.92 eV above the gap's lower edge."]}, "run_times": {"this_calculation": ["VASP, vdW-DF-cx single point, 13 runs (10 atoms): from 54 s (4×4×4 k-mesh, spin-polarised, light settings) to 5.2 min (98 k-points, spin-polarised, light settings) on 16 vCPUs, summing to 29 min.", "VASP, vdW-DF-cx single point, 10 runs (spin-polarised): from 94 s (20 atoms, 81 k-points, light settings) to 24 min (40 atoms, 128 k-points) on 32 vCPUs, summing to 78 min.", "The learned potential PET-OMat, finite-difference Hessian to precondition DFT's relaxation, 6 runs: from 7 s (10 atoms) to 11 s (20 atoms) on 4 vCPUs (AMD EPYC), summing to 55 s.", "VASP, vdW-DF-cx relaxation, 3 runs (10 atoms): from 2.5 min (100 k-points, 3 steps) to 10 min (6×6×6 k-mesh, spin-polarised, 5 steps) on 16 vCPUs (AMD EPYC), summing to 19 min.", "VASP, vdW-DF-cx relaxation, 3 runs (spin-polarised): from 19 min (20 atoms, 256 k-points, 4 steps) to 51 min (40 atoms, 64 k-points, 4 steps) on 32 vCPUs (AMD EPYC), summing to 92 min.", "VASP, vdW-DF-cx single point with band energies (10 atoms, 8×8×8 k-mesh, bands at 307 k-points, spin-polarised): 7.2 min on 16 vCPUs (AMD EPYC).", "Together these used 106 vCPU-hours."]}}